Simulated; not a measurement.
{"formula": "NaAuUS3", "space_group": "Cmcm", "property": "magnetic ground state among collinear orders", "method": {"name": "r²SCAN", "program": "dft", "known_error": "On compounds of Ce, Yb and the actinides in our tests, it told rightly whether a magnet has a net moment or is an antiferromagnet in 29 of 41, and gave moments to 30 of 43 that have no magnetic order. Its competing phases and elements may have used any of our builds. Put on one zero, their energies agreed within 0.13 meV per atom in nine of ten, but about one magnetic run in fifty ended in another state."}, "notes": ["The moments are spins alone, and a site's is that within a sphere whose radius is about 0.4 of its atom's shortest bond.", "A label such as S1 counts that element's sites, in the structure's order.", "The values with spin–orbit coupling rest on a further run, with no atom moved and the spins started along c. All the others leave it out. A small change in an actinide's spin doesn't show that the coupling matters little.", "A partly filled 5f shell has several states in r²SCAN, and a calculation can end in one that is up to 0.1 eV per atom above the lowest, with another gap and another ranking of the magnetic orders.", "The moments on uranium are the spins alone, without the orbital moment, which opposes the spin and is usually as large or larger. The real moments on uranium, and their order, may be quite different, or they may vanish.", "r²SCAN puts the filled 5f levels of uranium too high and the empty ones too low, so the real gap may be much wider than r²SCAN's.", "With spin–orbit coupling a gap in r²SCAN is usually too narrow, so it needn't be nearer the real one than the gap without."], "caution": "Some of these results are doubtful; see the notes after them.", "values": {"magnetic_order": "antiferromagnetic", "kind_of_order_is_decided_in_this_method": true, "net_moment_μB_per_formula_unit": 0.0, "site_moments_μB": {"U": [1.9, -1.9], "S1": [0.06, -0.06]}, "with_spin_orbit": {"sizes_of_spin_moments_μB": {"U": 1.78}}, "without_it_on_the_same_k_points": {"sizes_of_spin_moments_μB": {"U": 1.9}}, "list_of_orders": [{"order": "the ground state's order (spins opposed in all of the U–U pairs at 4.11 Å, none at 5.15 Å and half at 7.07 Å)", "energy_meV_per_magnetic_atom": -10.3}, {"order": "spins opposed in all of the U–U pairs at 4.11 Å, half at 5.15 Å and half at 7.07 Å", "energy_meV_per_magnetic_atom": -8.0}, {"order": "spins opposed in all of the U–U pairs at 4.11 Å, all at 5.15 Å and half at 7.07 Å", "energy_meV_per_magnetic_atom": -5.7}, {"order": "spins opposed in none of the U–U pairs at 4.11 Å, none at 5.15 Å and all at 7.07 Å", "energy_meV_per_magnetic_atom": -0.2}, {"order": "parallel spins", "energy_meV_per_magnetic_atom": 0}]}, "structure": {"cell": {"a": 4.151, "b": 13.533, "c": 10.292}, "sites": [["Na", "4c", 0, 0.292, 0.25], ["Au", "4c", 0, 0.6108, 0.25], ["U", "4a", 0, 0, 0], ["S", "4c", 0, 0.9403, 0.25], ["S", "8f", 0, 0.3679, 0.5271]], "relaxed_in": "r²SCAN", "starting_structure": "a calculated one from the Alexandria database"}, "ground_state": {"method": "r²SCAN", "program": "dft", "energy_above_hull_meV_per_atom": 52}, "notes_on_the_results": {"notes": ["By their coarse meshes of k-points, the list's energies can be several meV off.", "Spins are opposed in all of the U–U pairs at 4.15 Å and in none at 5.15 Å. The spins form alternating (110) layers, 4.0 Å apart. The pairs that S bridges at over 140° are U–S–U at 5.15 Å (145°), all parallel.", "This is the lowest state found from ten collinear starts. The list's distances and energies, per U, are from rougher runs with fewer k-points, on the structure relaxed from parallel spins. With the two compared states relaxed and with the full k-points, this state lies 15.7 meV per U below parallel spins. The list leaves out further states, from +36 up. In the list, the state at 0 is a metal.", "In its magnetic order, a distortion strains the crystal by up to 0.5% and shifts atoms by up to 0.02 Å, which is averaged out in the structure that is given. Before that averaging, U has 6 S (2 at 2.70, 2 at 2.74 and 2 at 2.77 Å)."]}}